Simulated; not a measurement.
{"property": "migration barrier of a dopant or an impurity", "host": "La2O3", "host_structure": "hexagonal", "guest": "Br", "defect": "interstitial Br", "charge": 1, "unpaired_electrons": 0, "choice_of_charge": "A rough first look in r²SCAN tried the charges +1 and −1. This one was taken as the lowest of those over part of the gap. It needn't be the stable one at a given Fermi level.", "definition": "The highest point of the lowest path that was found on which the guest can travel without end in at least one direction, counted from the defect's lowest form (a form is a relaxed local minimum), at a fixed charge and spin. As for diffusion in equilibrium, the path needn't pass through that form, though a guest that starts there has to get out of it first. The guest may take a host atom's site while that atom stays beside it (within 3.3 Å for the lowest form, unless the path has a lower one, and about 4.7 Å on the way, or 0.3 Å more in the larger cell). It leaves out the energy to form the defect, and any trapping at others.", "method": "Plane-wave PAW DFT in our DFT code, on the host's r²SCAN lattice, with the supercell fixed and all atoms free. Forms were relaxed from many starts and joined by climbing-image elastic bands, in r²SCAN at 420 eV, in 90 sites with one mean-value k-point. The search then went on from its low forms and hops in 240 sites with the Γ point. In all it took 239 relaxations and 191 bands in r²SCAN. r²SCAN's barrier is from single points on the deciding structures, at 520 eV with one mean-value k-point. HSE06's adds to each of those the change from r²SCAN to HSE06 in the 90-site cell, where both relaxed the forms and the bands. HSE06 had no search of its own. The barrier has no spin polarisation. Single points at 420 eV, with the searches' k-points, then tested the lowest form and the highest saddle against r²SCAN's triplet and, if that lay under 2.5 eV above, against a start with opposite spins. Warnings about magnetism can come from those. A charged cell has a uniform background, and no correction, which would nearly cancel in a barrier. There is no zero-point, thermal, spin–orbit or added dispersion term.", "known_errors": "Against measured barriers of interstitials, r²SCAN missed 13 in covalent semiconductors, mostly silicon, by 0.11 eV on average (at worst 0.75 too low); 5 of H, Li and He in TiO₂, SnO₂ and In₂O₃ by 0.42 eV on average (at worst 1.15 too low); and 10 loosely measured ones, most in nitrides, by 0.43 eV on average (at worst 1.15 too low). HSE06 did about as well. None was of a halogen or in HfO₂, ZrO₂ or Al₂O₃, and a measured barrier can include trapping or be along a harder direction. The search can miss a lower form or path. A second one, with other random starts and twice the effort, moved 3 of 97 barriers by over 0.1 eV. VASP, on the same structures, came within 0.02 eV of 18 r²SCAN barriers of closed-shell defects in hosts with a gap, on average, and 0.11 at worst.", "migration_barrier_eV": {"r2SCAN": 2.39, "HSE06": 2.64}, "r2SCAN_barrier_is_for_travel": "within the (0 0 1) plane", "directions": {"about": "These are r²SCAN's as relaxed, and those by extent count from form A. Directions and planes are in the conventional cell, and stand for their equivalents, which together may span more dimensions than one path does. All but the lowest had a lighter search, and so are upper bounds.", "r2SCAN_barriers_by_extent_of_travel_eV": {"within the (0 0 1) plane": 2.39, "in all three dimensions": 3.17}, "if_it_never_rests_on_a_host_site": {"r2SCAN_barrier_eV": 1.08, "from_a_form_whose_r2SCAN_energy_is_eV": 1.31, "which_is": "Br 0.6 Å from a site of O, with a displaced O atom 2.8 Å from it. Nearest to the guest are 2 La at 2.75 to 2.79 Å, 1 O at 2.81 Å, 2 La at 2.99 to 3.00 Å, 3 O at 3.03 to 3.08 Å and at least 4 O at 3.41 to 3.42 Å."}}, "path": {"about": "Structures and energies here are r²SCAN's as relaxed, before the final single points, and energies count from form A. A letter stands for all of a form's copies by symmetry, and a hop may be taken either way. Up to five of the lowest forms are listed, with those on the path. Other atoms than those named may lie well off their sites.", "forms": {"A": {"r2SCAN_energy_eV": 0.0, "is": "Br on a site of O, with a displaced O atom 3.3 Å from it. Nearest to the guest are 6 La at 2.95 to 2.97 Å and 7 O at 3.17 to 3.30 Å."}, "B": {"r2SCAN_energy_eV": 0.76, "is": "Br on a site of O, with a displaced O atom 2.7 Å from it. Nearest to the guest are 1 O at 2.73 Å, 6 La at 2.86 to 3.03 Å and 6 O at 3.07 to 3.34 Å."}, "C": {"r2SCAN_energy_eV": 1.31, "is": "Br 0.6 Å from a site of O, with a displaced O atom 2.8 Å from it. Nearest to the guest are 2 La at 2.75 to 2.79 Å, 1 O at 2.81 Å, 2 La at 2.99 to 3.00 Å, 3 O at 3.03 to 3.08 Å and at least 4 O at 3.41 to 3.42 Å."}, "D": {"r2SCAN_energy_eV": 1.42, "is": "Br 0.4 Å from a site of O, with a displaced O atom 3.0 Å from it. Nearest to the guest are 4 La at 2.77 to 2.97 Å, 7 O at 3.00 to 3.26 Å and at least 1 La at 3.37 Å."}, "E": {"r2SCAN_energy_eV": 1.47, "is": "Br between the sites. Nearest to the guest are 2 O at 2.02 to 2.03 Å."}, "F": {"r2SCAN_energy_eV": 2.0, "is": "Br between the sites. Nearest to the guest are 2 O at 2.02 to 2.03 Å."}}, "hops": [{"hop": 1, "between": ["E", "C"], "largest_moves": "O by 1.7 Å and Br by 0.8 Å", "r2SCAN_energies_along_it_eV": [1.47, 1.52, 1.86, 2.32, 1.6, 1.37, 1.31]}, {"hop": 2, "between": ["F", "E"], "largest_moves": "Br by 1.4 Å and O by 1.0 Å", "r2SCAN_energies_along_it_eV": [2.0, 2.16, 2.39, 2.16, 1.6, 1.47], "is_the_highest": true}], "a_sequence_of_hops_that_repeats": [1, 2, 2, 1], "at_the_highest_saddle": "Nearest to the guest are 1 O at 1.86 Å.", "r2SCAN_top_of_the_lowest_path_found_that_passes_through_A_as_relaxed_eV": 3.17, "in_HSE06": "Its value is from another path than this one, which comes close in r²SCAN."}, "r2SCAN_as_relaxed_by_sites_in_the_supercell_eV": {"90": 2.36, "240": 2.39, "90, for the larger cell's form and saddle": 2.36}, "structures": {"about": "The cells are the host's r²SCAN ones. The atoms are those within 4.5 Å of the guest, in Å from it, as r²SCAN relaxed them. The saddle needn't lie beside the lowest form.", "space_group": "P-3m1 (164)", "conventional_cell_ang": [[3.936, 0.0, 0.0], [-1.968, 3.408, 0.0], [0.0, 0.0, 6.124]], "supercell_ang": [[15.743, 0.0, 0.0], [-7.872, 13.634, 0.0], [0.0, 0.0, 18.372]], "lowest_form": ["Br 0.00 0.00 0.00", "La 2.07 -1.09 1.80", "La -2.10 1.21 -1.69", "La 2.11 1.21 -1.69", "La -2.12 -1.19 1.69", "La -0.03 2.46 1.66", "La -0.01 -2.41 -1.74", "O 0.00 2.23 -2.25", "O -1.95 1.14 2.23", "O -1.93 -1.12 -2.26", "O -0.06 -2.17 2.34", "O 1.95 -1.12 -2.27", "O 1.92 1.20 2.27", "O 1.38 -2.97 0.36", "O -3.91 0.02 -0.02", "O -1.96 3.39 -0.02", "O 1.95 3.40 -0.02", "O 3.93 0.05 -0.03", "O -2.00 -3.40 0.02", "O 2.39 -3.67 -0.42"], "highest_saddle": ["Br 0.00 0.00 0.00", "O 0.61 1.41 1.05", "O -1.67 -1.88 0.47", "La -1.87 0.32 1.94", "O -1.51 0.30 -2.38", "O 2.51 0.45 -1.26", "La 0.59 1.55 -2.40", "La 2.74 0.28 1.25", "O 0.40 -1.03 2.90", "O 2.49 -1.95 0.59", "La 0.42 -3.01 1.18", "La -1.60 -2.05 -2.01", "O 0.43 -3.02 -1.25", "La 2.45 -1.89 -1.91", "O -3.35 1.34 0.52", "O 0.84 -0.92 -3.54", "O 0.48 3.57 -1.20", "La 0.47 3.83 1.22", "O -1.68 2.65 2.74", "La -3.50 1.46 -1.95", "La 0.52 1.42 4.21"]}, "warnings_in_any_run_including_those_set_aside": {"cutoff_below_recommended": "The cutoff of 420 eV is below the recommended 500 eV.", "neb_end_point": "The last end point is at least 0.165 eV higher than another geometry on the same side of the energy maximum, so the barrier from this end point is underestimated.", "lost_moment": "An atom or the cell lost its initial magnetic moment."}, "run_times": ["a first look at one charge, with several r²SCAN relaxations side by side, in our DFT code (91 atoms): 258 s on 16 vCPUs (AMD EPYC).", "a stretch of the search, which is many r²SCAN relaxations and elastic bands, in our DFT code, 8 runs (91 to 241 atoms): 1,431 to 6,905 s each on 16 vCPUs (AMD EPYC).", "r²SCAN single point, in our DFT code, 2 runs (91 atoms): 23 to 53 s each on 16 vCPUs (AMD EPYC).", "r²SCAN single point, at the higher cutoff and on the finer mesh, in our DFT code, 5 runs (241 atoms): 101 to 156 s each on 16 vCPUs (AMD EPYC).", "relaxations in r²SCAN and then in HSE06, in our DFT code (91 atoms): 145 s on 16 vCPUs (AMD EPYC).", "elastic bands in r²SCAN and then in HSE06, with their ends' relaxations, in our DFT code, 4 runs (91 atoms): 524 to 674 s each on 16 vCPUs (AMD EPYC).", "HSE06 single point, in our DFT code (91 atoms): 93 s on 16 vCPUs (AMD EPYC).", "r²SCAN single points that test a closed shell against spin-polarised states, in our DFT code (241 atoms): 459 s on 16 vCPUs (AMD EPYC).", "r²SCAN and HSE06 single points that test a closed shell against spin-polarised states, in our DFT code, 2 runs (91 atoms): 288 to 384 s each on 16 vCPUs (AMD EPYC)."]}